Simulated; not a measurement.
{"formula": "CsKU2O7", "space_group": "P4/mmm", "property": "Bader charges", "method": {"name": "r²SCAN, with Bader's analysis of the density", "program": "our DFT code", "known_error": "In our tests on over 100 crystals, our DFT code's and VASP's mean charges of an element differed by 0.01 e in the median, and by about 0.3 e at most, in perchlorates, where our DFT code's match a calculation with all the electrons."}, "notes": ["Sites are numbered by element in the order of the structure's list, and are given only where an element's atoms differ by 0.05 e or more.", "A Bader charge is not an oxidation state: in a salt it's usually smaller, and in an alloy it also counts how the atoms share the space.", "Our own script averages the atoms' charges, and gives any maximum of the density on a bond between two like atoms of a non-metal or metalloid to those atoms.", "The values leave out spin–orbit coupling.", "The remaining notes are on the crystal's structure and ground state.", "Where empty 5f levels set the gap, that in r²SCAN can be far narrower than a hybrid functional's, and we haven't tested it against measurement.", "With spin–orbit coupling a gap in r²SCAN is usually too narrow, so it needn't be nearer the real one than the gap without."], "structure": {"cell": {"a": 4.259, "c": 10.942}, "sites": [["Cs", "1a", 0, 0, 0], ["K", "1b", 0, 0, 0.5], ["U", "2h", 0.5, 0.5, 0.3056], ["O", "1d", 0.5, 0.5, 0.5], ["O", "2h", 0.5, 0.5, 0.1343], ["O", "4i", 0, 0.5, 0.3174]], "relaxed_in": "r²SCAN", "starting_structure": "a calculated one from the Alexandria database"}, "values": {"mean_charges_e": {"Cs": 0.91, "K": 0.85, "U": 3.0, "O": -1.11}, "charges_of_unlike_sites_e": {"O1": -1.14, "O2": -1.02, "O3": -1.15}, "mean_basin_volumes_Å3": {"Cs": 38.2, "K": 17.3, "U": 14.5, "O": 16.3}}, "ground_state": {"method": "r²SCAN", "program": "our DFT code", "energy_above_hull_meV_per_atom": 34, "magnetic_order": "none"}, "run_times": {"this_property": ["Our DFT code, r²SCAN single point with Bader charges (11 atoms, 196 k-points): 36 s on 4 vCPUs (Intel Xeon)."]}}